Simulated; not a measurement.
{"material": "amorphous SiO₂/largely crystalline HfO₂ with an oxide layer of Nb, at 3.6×10¹⁴ cations/cm²", "family": "thinner and thicker dipole layers between amorphous silica and largely crystalline hafnia", "design": {"dopant": "Nb", "codopant": null, "share": 50, "cations": 4}, "added_cations_1e14_per_cm2": {"Nb": 3.63}, "method": "Learned potentials made this structure. NEP89 quenched the two films, and PET-MAD relaxed them, and then, with every mass set to 25 u, melted the middle of the stack at 5000 K, held it at 3200 K for 4.5 ps, cooled it to 1400 K in 9 ps and then to 100 K, and relaxed it. r²SCAN at 500 eV (PAW, Γ point, dipole correction) then relaxed it for up to 12 steps, towards 0.12 eV/Å. Atoms tagged 0 stayed where the potentials put them, and those tagged 2 moved as one body. The undoped stacks' and crystalline oxides' values were calculated beforehand in the DFT code, with the same PAW files. A threshold shift is the vacuum step of a blank, which is the same stack with a layer of HfO₂, less this stack's. The blank's layer has as many cations as this one. What HSE06 adds to the blank is taken from a blank with eight. No cell was tested for whether bonds still join the silica to the hafnia.", "check_against_measurements": "At this dose the method failed its check. With La, Al and Y, mean shifts from the blank were 0.165 V off, where predicting no shift gives 0.166, though the three came out in the measured order. From the stack with no layer, which wasn't the check's zero, they were 0.05 V off. The measured values were interpolated or scaled from other doses, and the other elements and quantities are unchecked at this one. No measured shift was compared for Nb.", "limits": "There is no silicon channel, gate metal or fixed charge, and the layer was put at the interface by hand. The potentials have no explicit long-range electrostatics. PET-MAD's energies favour large dipoles more than r²SCAN's do, so it probably exaggerates differences between layers. The slab's free faces can set its gap. The melt's height is fixed by an assumed volume for each oxide, which the added thickness mostly repeats.", "note": "This is one small glass. Its step scatters from glass to glass by 0.6 to 1.2 V, depending on the layer, so only the mean of many is a prediction. A state's shares are as the DFT code divides it among the atoms, and another division would give other shares.", "zero_of_the_shifts": "The blank only adds HfO₂ to HfO₂, which should shift nothing, yet its vacuum step lies 0.21 ± 0.05 V from that of the stack with no layer, for an unknown cause. So the zero of these shifts is unsure by about that much, and those from the blank were mostly more negative than the measured ones.", "threshold_shift_of_all_cells_V": {"mean": -0.245, "standard_error": 0.067, "cells": 128, "mean_from_the_stack_with_no_layer": -0.032}, "r2SCAN": {"vacuum_step_hafnia_less_silica_eV": -1.611, "slab_gap_eV": 3.669, "highest_filled_state_shares": {"O": 0.95, "Si": 0.0, "Hf": 0.04, "Nb": 0.01}, "lowest_empty_state_shares": {"O": 0.33, "Si": 0.0, "Hf": 0.1, "Nb": 0.56}, "threshold_shift_V": -0.002, "largest_force_left_eV_per_angstrom": 0.079, "dopants": {"Nb": {"effective_coordination_number": 4.28, "oxygen_bond_angstrom": 1.887, "share_of_its_oxygens_on_Si": 0.06, "share_of_its_oxygens_on_Hf": 0.81}}, "Si_O_Si_bridges": 47, "oxygens_on_one_Si": 3, "O_O_bonds": 0}, "structure_from_the_learned_potentials": {"cell_angstrom": [10.5, 10.5, 28.0], "elements": "O O O O O O Si O O O O Si O Si O O O O O O Si Si O O O Si O O Si Si O O Si O O O Si Si O O O Si O Si O Si O O O O O Si Si Si O O Si Si O Si O Si O Si O O O Si O O O Si O Hf Hf O O Hf O Hf Hf O O Hf O O Hf O O O O O Hf Hf Hf O O O O O O Hf O Hf O O O Hf O Hf O Hf Hf Hf O O Hf O O O O O O Hf O O O O O O O O Hf O O O Hf Hf O O Hf Hf O O Nb O O O Nb O O O O O O Nb O Nb", "tags": "01110010100100101010101110010100001011001011010001100111001001001101110112221122112222222111111122212222122211122111112121111222112112212122211111111111111111", "positions_angstrom": [[5.513, 0.102, 5.464], [9.707, 0.679, 9.804], [3.759, 4.764, 16.935], [6.301, 7.091, 10.136], [1.048, 9.253, 6.227], [4.401, 6.578, 8.352], [4.354, 3.497, 9.626], [0.268, 1.223, 5.422], [5.661, 0.893, 12.44], [9.171, 1.807, 7.409], [7.974, 6.078, 5.294], [4.378, 1.815, 12.069], [6.774, 4.021, 6.273], [9.333, 6.546, 8.036], [8.159, 0.265, 11.946], [2.059, 8.61, 8.541], [7.954, 6.982, 12.019], [5.366, 3.629, 8.354], [9.312, 6.622, 9.639], [2.837, 3.448, 8.914], [5.125, 7.687, 9.244], [8.251, 4.642, 6.073], [4.669, 4.598, 10.785], [10.358, 6.455, 12.016], [1.987, 5.536, 13.014], [6.03, 10.327, 8.478], [4.247, 4.987, 6.31], [6.436, 0.109, 10.003], [10.263, 1.562, 8.561], [2.506, 8.646, 10.084], [8.074, 7.434, 7.481], [4.642, 2.486, 6.055], [9.298, 1.867, 5.788], [9.106, 3.44, 5.351], [0.286, 0.419, 12.226], [2.879, 0.58, 5.963], [6.62, 10.391, 11.6], [1.385, 6.067, 11.632], [4.71, 0.629, 7.937], [7.489, 8.835, 5.368], [3.093, 0.894, 12.65], [4.408, 0.924, 6.347], [9.624, 8.824, 10.996], [1.76, 0.791, 11.653], [7.22, 0.104, 7.424], [5.295, 4.674, 12.405], [5.75, 8.758, 8.24], [9.016, 5.047, 7.462], [2.831, 7.26, 6.406], [1.704, 2.284, 11.041], [2.095, 10.105, 10.622], [1.318, 0.357, 6.343], [1.547, 7.996, 7.133], [1.532, 3.434, 9.891], [1.955, 7.421, 10.962], [1.373, 4.896, 10.519], [7.268, 7.373, 6.048], [4.265, 6.544, 6.73], [6.218, 8.903, 12.08], [5.257, 3.793, 6.742], [1.049, 0.831, 7.88], [6.395, 7.323, 11.737], [5.643, 7.14, 6.088], [7.098, 10.354, 5.812], [4.434, 2.07, 10.471], [4.108, 8.512, 10.193], [0.276, 7.023, 7.416], [9.573, 10.424, 11.236], [5.344, 6.356, 12.454], [0.209, 3.028, 9.08], [8.124, 0.929, 5.15], [9.28, 7.243, 11.132], [8.92, 6.649, 18.829], [0.466, 1.881, 22.419], [0.467, 7.136, 22.417], [5.719, 3.034, 22.84], [5.805, 4.629, 19.235], [6.899, 6.366, 18.701], [9.221, 8.286, 22.842], [9.218, 9.721, 21.313], [0.389, 4.038, 18.195], [7.577, 2.477, 14.507], [2.212, 8.284, 22.843], [7.466, 7.138, 22.422], [7.466, 0.632, 20.832], [3.966, 0.632, 20.83], [2.217, 4.47, 21.32], [5.717, 8.285, 22.85], [9.217, 5.844, 22.791], [5.671, 9.624, 18.939], [2.054, 9.311, 14.497], [1.007, 10.027, 16.826], [4.204, 3.592, 15.216], [5.718, 8.728, 16.948], [7.324, 3.216, 18.636], [9.2, 3.927, 19.241], [7.47, 3.358, 21.026], [3.967, 5.883, 20.835], [0.47, 5.875, 20.838], [0.279, 6.71, 15.034], [0.468, 3.349, 21.028], [3.966, 7.134, 22.422], [5.714, 0.594, 22.787], [2.216, 9.719, 21.312], [3.195, 1.957, 17.792], [0.467, 8.599, 21.019], [2.22, 5.842, 22.792], [5.718, 4.474, 21.316], [0.404, 2.041, 18.113], [4.149, 3.473, 18.442], [9.715, 3.952, 13.431], [5.716, 9.722, 21.318], [9.221, 4.472, 21.319], [3.847, 10.173, 14.93], [5.668, 3.105, 16.799], [9.772, 9.596, 19.117], [3.055, 6.388, 18.267], [5.005, 7.098, 18.15], [2.215, 3.031, 22.848], [5.549, 4.64, 14.189], [3.967, 3.357, 21.031], [10.186, 4.43, 16.347], [2.147, 7.716, 19.316], [4.203, 0.465, 18.724], [5.047, 8.714, 15.013], [9.216, 0.591, 22.786], [3.968, 8.606, 21.033], [0.466, 0.625, 20.834], [4.746, 1.555, 15.039], [7.586, 4.94, 17.497], [7.466, 5.884, 20.838], [8.119, 5.701, 14.84], [0.762, 4.77, 14.443], [9.217, 3.033, 22.845], [5.715, 5.843, 22.79], [2.382, 4.407, 19.156], [7.467, 1.888, 22.415], [0.145, 7.575, 19.043], [7.466, 8.606, 21.031], [2.216, 0.589, 22.784], [3.966, 1.884, 22.416], [9.069, 6.291, 16.557], [0.887, 5.993, 17.948], [2.65, 7.451, 16.541], [7.898, 4.221, 13.778], [6.909, 4.222, 12.164], [2.232, 3.619, 14.962], [7.336, 7.506, 16.998], [1.212, 8.24, 15.803], [5.567, 2.038, 19.071], [3.984, 10.021, 16.901], [8.0, 1.97, 17.296], [4.317, 3.245, 12.83], [10.136, 8.019, 17.022], [2.285, 10.274, 19.23], [0.64, 0.269, 18.463], [6.748, 10.369, 16.2], [6.704, 1.669, 15.959]]}, "structure_after_r2SCAN": {"cell_angstrom": [10.5, 10.5, 28.0], "elements": "O O O O O O Si O O O O Si O Si O O O O O O Si Si O O O Si O O Si Si O O Si O O O Si Si O O O Si O Si O Si O O O O O Si Si Si O O Si Si O Si O Si O Si O O O Si O O O Si O Hf Hf O O Hf O Hf Hf O O Hf O O Hf O O O O O Hf Hf Hf O O O O O O Hf O Hf O O O Hf O Hf O Hf Hf Hf O O Hf O O O O O O Hf O O O O O O O O Hf O O O Hf Hf O O Hf Hf O O Nb O O O Nb O O O O O O Nb O Nb", "tags": "01110010100100101010101110010100001011001011010001100111001001001101110112221122112222222111111122212222122211122111112121111222112112212122211111111111111111", "positions_angstrom": [[5.513, 0.102, 5.464], [9.712, 0.675, 9.798], [3.836, 4.797, 16.801], [6.327, 7.086, 10.111], [1.048, 9.253, 6.227], [4.401, 6.578, 8.352], [4.349, 3.501, 9.611], [0.268, 1.223, 5.422], [5.666, 0.875, 12.417], [9.171, 1.807, 7.409], [7.974, 6.078, 5.294], [4.404, 1.823, 12.039], [6.774, 4.021, 6.273], [9.333, 6.546, 8.036], [8.179, 0.277, 11.942], [2.059, 8.61, 8.541], [7.981, 6.958, 12.001], [5.366, 3.629, 8.354], [9.33, 6.618, 9.638], [2.837, 3.448, 8.914], [5.136, 7.683, 9.24], [8.251, 4.642, 6.073], [4.649, 4.617, 10.754], [10.402, 6.478, 12.009], [2.061, 5.518, 12.944], [6.03, 10.327, 8.478], [4.247, 4.987, 6.31], [6.457, 0.125, 9.991], [10.263, 1.562, 8.561], [2.53, 8.665, 10.073], [8.074, 7.434, 7.481], [4.642, 2.486, 6.055], [9.298, 1.867, 5.788], [9.106, 3.44, 5.351], [0.309, 0.425, 12.208], [2.879, 0.58, 5.963], [6.648, 10.393, 11.579], [1.42, 6.081, 11.596], [4.71, 0.629, 7.937], [7.489, 8.835, 5.368], [3.114, 0.917, 12.63], [4.408, 0.924, 6.347], [9.631, 8.83, 10.991], [1.778, 0.81, 11.633], [7.22, 0.104, 7.424], [5.333, 4.686, 12.342], [5.75, 8.758, 8.24], [9.016, 5.047, 7.462], [2.831, 7.26, 6.406], [1.714, 2.31, 11.043], [2.128, 10.132, 10.6], [1.318, 0.357, 6.343], [1.547, 7.996, 7.133], [1.528, 3.448, 9.88], [1.978, 7.448, 10.954], [1.364, 4.924, 10.47], [7.268, 7.373, 6.048], [4.265, 6.544, 6.73], [6.268, 8.901, 12.042], [5.257, 3.793, 6.742], [1.049, 0.831, 7.88], [6.428, 7.32, 11.71], [5.643, 7.14, 6.088], [7.098, 10.354, 5.812], [4.456, 2.074, 10.448], [4.13, 8.52, 10.19], [0.276, 7.023, 7.416], [9.589, 10.428, 11.23], [5.357, 6.367, 12.41], [0.205, 3.026, 9.08], [8.124, 0.929, 5.15], [9.31, 7.245, 11.126], [8.986, 6.72, 18.68], [0.547, 1.935, 22.251], [0.548, 7.19, 22.249], [5.8, 3.088, 22.672], [5.886, 4.678, 19.07], [6.975, 6.415, 18.529], [9.301, 8.34, 22.674], [9.298, 9.775, 21.145], [0.483, 4.047, 18.05], [7.676, 2.506, 14.367], [2.292, 8.338, 22.675], [7.547, 7.191, 22.254], [7.547, 0.686, 20.664], [4.047, 0.686, 20.662], [2.298, 4.524, 21.152], [5.798, 8.339, 22.682], [9.298, 5.897, 22.622], [5.754, 9.659, 18.779], [2.135, 9.306, 14.325], [1.121, 10.05, 16.64], [4.277, 3.606, 15.124], [5.791, 8.757, 16.771], [7.403, 3.254, 18.468], [9.283, 3.975, 19.071], [7.551, 3.412, 20.858], [4.048, 5.937, 20.667], [0.551, 5.929, 20.67], [0.363, 6.677, 14.908], [0.549, 3.403, 20.86], [4.047, 7.188, 22.254], [5.795, 0.648, 22.619], [2.296, 9.773, 21.144], [3.267, 2.006, 17.653], [0.548, 8.653, 20.851], [2.3, 5.896, 22.624], [5.799, 4.528, 21.148], [0.439, 2.067, 17.916], [4.227, 3.51, 18.321], [9.793, 3.937, 13.267], [5.797, 9.776, 21.15], [9.301, 4.526, 21.151], [3.905, 10.204, 14.77], [5.767, 3.138, 16.678], [9.874, 9.651, 18.932], [3.127, 6.434, 18.077], [5.077, 7.145, 17.962], [2.296, 3.085, 22.68], [5.637, 4.641, 14.098], [4.048, 3.411, 20.863], [10.254, 4.422, 16.212], [2.219, 7.741, 19.153], [4.287, 0.498, 18.559], [5.116, 8.753, 14.845], [9.296, 0.645, 22.618], [4.048, 8.659, 20.865], [0.547, 0.679, 20.666], [4.83, 1.58, 14.953], [7.675, 4.986, 17.344], [7.546, 5.938, 20.67], [8.206, 5.7, 14.691], [0.824, 4.714, 14.343], [9.298, 3.087, 22.677], [5.796, 5.897, 22.622], [2.453, 4.453, 19.0], [7.548, 1.942, 22.247], [0.224, 7.622, 18.864], [7.547, 8.66, 20.863], [2.296, 0.643, 22.616], [4.047, 1.938, 22.248], [9.154, 6.31, 16.396], [0.932, 6.021, 17.776], [2.73, 7.484, 16.363], [7.983, 4.234, 13.612], [6.93, 4.218, 12.036], [2.292, 3.569, 14.872], [7.418, 7.536, 16.827], [1.276, 8.247, 15.619], [5.641, 2.072, 18.931], [4.071, 10.061, 16.739], [8.071, 1.983, 17.162], [4.351, 3.254, 12.787], [10.214, 8.06, 16.843], [2.372, 10.308, 19.063], [0.739, 0.302, 18.262], [6.851, 10.392, 16.028], [6.79, 1.689, 15.807]]}, "run_times": ["melt and quench of 2 cells with the learned potential PET-MAD, 64 runs (158 atoms): 1,985 to 5,702 s each on 4 vCPUs (AMD EPYC, Intel Xeon).", "r²SCAN relaxation, 128 runs (158 atoms): 85 to 743 s each on 16 vCPUs (AMD EPYC, Intel Xeon).", "HSE06 single point, 4 runs (158 atoms): 402 to 542 s each on 16 vCPUs (AMD EPYC)."]}